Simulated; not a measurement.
{"formula": "Ba2CaSnTe4", "space_group": "P2/m", "property": "refractive index and optical absorption", "method": {"name": "r²SCAN+rVV10 by independent particles, moved to HSE06's gap, without excitons, local fields, phonons or spin–orbit coupling", "program": "dft", "known_error": "In our tests on 54 crystals with direct gaps over 1.2 eV, it missed the refractive index measured below the gap by 3% on average, while Abbe numbers were about a quarter too high, and absorption near the edge was often only half the measured."}, "notes": ["If p, d or f levels of Te form a band edge, spin–orbit coupling mixes them, which can brighten a weak or forbidden transition, though not one that parity forbids, and can shrink the spread between polarisations.", "The onsets share the error of HSE06's gap. In our tests on 150 semiconductors to which it gave 1 to 4 eV, HSE06 missed the measured gap by 0.3 eV on average, and was up to about 1 eV too narrow in ionic ones.", "The remaining notes are on the crystal's structure and ground state.", "The gap in r²SCAN+rVV10 is typically 20 to 30% too narrow, by our tests."], "caution": "Some of these results are doubtful; see the notes after them.", "values": {"refractive_index_at_long_wavelengths": 2.78, "electronic_permittivity": 7.75, "refractive_index_at_589_nm": 3.21, "refractive_index_at_589_nm_by_polarisation": {"along a": 3.13, "perpendicular to the ab plane": 3.22, "along b": 3.28}, "birefringence_at_long_wavelengths": 0.068, "birefringence_at_589_nm": 0.149, "abbe_number": null, "onset_of_direct_absorption_at_1_per_μm_eV": 2.47, "onset_above_band_gap_eV": 0.43, "onset_of_direct_absorption_at_10_per_μm_eV": 2.77, "direct_absorption_at_589_nm_per_μm": 0, "efficiency_of_an_ideal_solar_cell_0.5_μm_thick_by_direct_absorption_percent": 11.0}, "structure": {"cell": {"a": 8.196, "b": 4.719, "c": 8.21, "beta": 109.31}, "sites": [["Ba", "1a", 0, 0, 0], ["Ba", "1f", 0, 0.5, 0.5], ["Ca", "1e", 0.5, 0.5, 0], ["Sn", "1g", 0.5, 0, 0.5], ["Te", "2m", 0.2755, 0, 0.7593], ["Te", "2n", 0.2747, 0.5, 0.2568]], "relaxed_in": "r²SCAN+rVV10", "starting_structure": "a calculated one from the Alexandria database"}, "ground_state": {"method": "r²SCAN+rVV10", "program": "dft", "energy_above_hull_meV_per_atom": 48, "magnetic_order": "none"}, "notes_on_the_results": {"notes": ["Every transition is moved up by 0.28 eV, which makes the least direct gap 2.35 eV, as in HSE06. The band gap in HSE06 is 2.04 eV, and without phonons nothing is absorbed between the two.", "The transition across r²SCAN+rVV10's least direct gap, at Γ, is weak: its Kane energy 2|p|²/m is 0.20 eV, as a mean over polarisations. The first transition at that point whose mean Kane energy is 1 eV or more lies 1.14 eV higher.", "Some polarisation reaches 1 per μm at 2.40 eV, and at 2.63 eV all of them do, a spread of 0.23 eV. The first polarisation lies at 44° from c and the last at 34° from a, 81° apart.", "Up to 9 eV, the mean ε₂, smoothed by 0.1 eV, has a peak of 17 at 3.7 eV.", "The mean index rises by 0.5745 from 656 to 486 nm, for an Abbe number of 3.9, which doesn't count, since the crystal absorbs at or near those wavelengths.", "Sunlight (AM1.5G) offers 13.7 mA/cm² above the band gap of 2.04 eV, of which a film 500 nm thick on a mirror, with no reflection at its front, absorbs 6.9 by direct transitions. With only the radiative loss of a perfect absorber with that gap, a film's efficiency would be 11.0%. With so indirect a gap a real film also absorbs with a phonon's help, as silicon does, and could be far more efficient.", "Spin–orbit coupling, which is left out, narrows the least direct gap by 0.14 eV, and may move the onsets by as much."]}, "run_times": {"this_property": ["HSE06 single point with band energies (8 atoms, 45 k-points, bands at 11 k-points): 36 s on 16 vCPUs (AMD EPYC).", "r²SCAN+rVV10 single point with independent-particle optics, 2 runs (8 atoms, 54 k-points): 28 s (1 k-point for the optics, 33 empty bands) and 9.2 min (66 empty bands, k·p interpolation between the k-points) on 4 vCPUs (AMD EPYC).", "Together these used 48 vCPU-minutes."]}}